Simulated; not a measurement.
{"formula": "GeSiF6", "space_group": "Fmmm", "property": "band gap under pressure", "method": {"name": "r²SCAN+rVV10, from cells of slightly less and more volume with the shape and atoms relaxed, at 0 K", "program": "dft", "known_error": "In our tests of r²SCAN on nine mostly stiff crystals without moments, the gap's dE/d ln V was on average 1.0 eV from the measured one and its dE/dP 7 meV per GPa, though a soft crystal's error per GPa can be many times that."}, "notes": ["Its molecules, chains or layers are only weakly bound to one another, so the modulus, and any slope per GPa, is rough.", "The remaining notes are on the crystal's structure and ground state.", "The gap of a halide in r²SCAN+rVV10 is typically 25 to 35% too narrow, by our tests."], "caution": "Some of these results are doubtful; see the notes after them.", "values": {"gap_slope_with_pressure_meV_per_GPa": -53.5, "gap_slope_with_log_volume_eV": 1.0, "least_direct_gap_slope_with_log_volume_eV": 0.87, "hydrostatic_bulk_modulus_GPa": 18.6}, "structure": {"cell": {"a": 6.348, "b": 7.787, "c": 10.04}, "sites": [["Ge", "4a", 0, 0, 0], ["Si", "4b", 0, 0, 0.5], ["F", "8h", 0, 0.2804, 0], ["F", "16n", 0.1901, 0, 0.3825]], "relaxed_in": "r²SCAN+rVV10", "starting_structure": "a calculated one from the Alexandria database"}, "ground_state": {"method": "r²SCAN+rVV10", "program": "dft", "energy_above_hull_meV_per_atom": 121, "band_gap_eV": 4.8, "magnetic_order": "none"}, "notes_on_the_results": {"notes": ["With 2% less and more volume (steps of 0.02 in ln V), and the shape and atoms relaxed, the pressure changes by +0.44 and −0.31 GPa, which is a bulk modulus of 18.6 GPa. Each 1% of volume changes a by 0.04%, b by 0.09% and c by 0.87%.", "The r²SCAN+rVV10 gap changes by −21 meV when squeezed and by +19 meV when stretched, so dE/d ln V is 1.00 eV and dE/dP is −53.5 meV per GPa.", "The least direct gap changes by −18 meV when squeezed and by +17 meV when stretched, so its dE/d ln V is 0.87 eV and its dE/dP is −46.9 meV per GPa.", "In this method a strain lowers the structure's energy, so it is mechanically unstable, and these results are for it with its symmetry kept.", "A slope of under 1 eV in the volume is within the method's error, so even its sign is unsure."]}, "run_times": {"this_property": ["r²SCAN+rVV10 relaxation in a fixed cell, 6 runs (8 atoms, 288 k-points): from 5 s (2 steps) to 16 s (4 steps) on 16 vCPUs (Intel Xeon), summing to 57 s.", "r²SCAN+rVV10 single point with band energies, 3 runs (8 atoms, bands at 67 k-points): from 17 s to 23 s (both of those: 72 k-points) on 4 vCPUs (Intel Xeon), summing to 57 s.", "Together these used 19 vCPU-minutes."]}}